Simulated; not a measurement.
{"formula": "La4MnOS6", "space_group": "P6_3mc", "property": "surface energy and band edges", "of": {"face": "(1 0 -1 1)", "terminations": ["La, with Mn at 0.28 Å beneath it as cut", "La, with 2 S at 0.44 Å beneath it as cut"]}, "method": {"name": "r²SCAN on a slab, with HSE06 for the band edges that are marked so", "program": "dft", "known_error": "We haven't tested such a face's values against measurement."}, "notes": ["Those differ slightly, which adds to the error of any difference between the runs, and can by itself fail a check.", "The slab was started in the crystal's magnetic order, and no other was tried at the face.", "The moments are sizes, for each element's outermost atoms, however deep those lie. Each is within a sphere whose radius is about 0.4 of its atom's shortest bond, so a change in that bond at the face changes the value by that alone.", "The cut parts a slightly buckled plane of atoms, and a face that ends in the whole plane can have very different values.", "The cut breaks 15.7 La–S (2.93 to 3.50 Å), 2.9 La–Mn (3.50 Å), 2.9 Mn–S (2.83 Å) and 2.0 La–O (2.37 Å) bonds per nm², for the two new faces together.", "The La–Mn pairs were taken for bonds by their distances alone. Here those atoms are at most weakly bonded to each other, so those pairs are better read as contacts.", "The slab's two sides differ, so its energy and stress are their means, and any pair of numbers is in the order of the terminations.", "The slab's atoms weren't shaken in DFT, so any distortion that orders the orbitals at the face may have been missed. In our tests with a U on six faces whose ions have a choice of orbitals, shaking lowered two surface energies, by 12 and 23%.", "The slab is bare and stoichiometric. A learned potential (PET-OMat) chose its cut and starting positions, from which r²SCAN relaxed it, with its middle held. A reconstruction may have been missed.", "The remaining notes are on the crystal's structure and ground state.", "r²SCAN can choose the wrong magnetic order, or give one to a crystal that really has none."], "caution": "The crystal's structure or ground state is in some doubt; see the notes after the results.", "structure": {"cell": {"a": 9.517, "c": 6.855}, "sites": [["La", "2b", "1/3", "2/3", 0], ["La", "6c", 0.1975, 0.8025, 0.4672], ["Mn", "2a", 0, 0, 0.2804], ["O", "2b", "1/3", "2/3", 0.3459], ["S", "6c", 0.1231, 0.8769, 0.0679], ["S", "6c", 0.4693, 0.5307, 0.7453]], "relaxed_in": "r²SCAN", "starting_structure": "a measured one from the Crystallography Open Database", "slab": {"atoms": 72, "thickness_A": 15.8, "surface_cell": {"a": 9.52, "b": 11.73, "gamma": 66.1}}}, "values": {"mean_surface_energy_J_per_m2": 0.81, "ionisation_energy_eV": null, "electron_affinity_eV": null, "mean_tensile_surface_stress_averaged_over_directions_N_per_m": 0.4, "outer_atoms_move_out_from_slab_middle_A": [{"La": -0.33}, {"La": -0.23}], "moment_within_spheres_of_topmost_atoms_μB": [{"Mn": 3.94}, {"Mn": 4.09}], "their_moment_within_spheres_in_the_crystal_μB": [{"Mn": 4.25}, {"Mn": 4.25}]}, "ground_state": {"method": "r²SCAN", "program": "dft", "energy_above_hull_meV_per_atom": 15, "magnetic_order": "antiferromagnetic"}, "notes_on_the_results": {"notes": ["Once relaxed, the slab seems to have an electric field inside, which tilts its levels from one face to the other. So its levels are unreliable, and aren't given as values.", "The remaining notes are on the crystal's structure and ground state.", "Without a U, the gap in r²SCAN of a compound with moments on an open d shell can be several times too narrow."]}, "run_times": {"this_property": ["The learned potential PET-OMat, first guess at the structure, which DFT may not use (24 atoms): 7 s on 4 vCPUs (Intel Xeon).", "The learned potential PET-OMat, screening and relaxations of candidate slabs, 4 runs: from 77 s (at most 96 atoms, 1 face) to 7.2 min (at most 96 atoms, 10 faces) on 16 vCPUs (AMD EPYC), summing to 15 min.", "r²SCAN relaxation in a fixed cell, 6 runs (spin-polarised, cell with vacuum): from 56 s (48 atoms, 4 k-points, 6 steps) to 5.2 min (120 atoms, 3 k-points, 6 steps) on 16 vCPUs (AMD EPYC), summing to 15 min.", "r²SCAN single point, 13 runs (spin-polarised): from 32 s (24 atoms, 45 k-points) to 7.0 min (72 atoms, 9 k-points, cell with vacuum) on 16 vCPUs (AMD EPYC), summing to 30 min.", "r²SCAN single point, 2 runs (24 atoms, spin-polarised): 55 s (3×3×3 k-mesh) and 55 s (36 k-points) on 4 vCPUs (AMD EPYC).", "r²SCAN single point (72 atoms, 36 k-points, spin-polarised, cell with vacuum): 8.6 min on 32 vCPUs (AMD EPYC).", "r²SCAN single point with band energies, 3 runs (spin-polarised, cell with vacuum): from 3.8 min (72 atoms, 9 k-points, bands at 10 k-points) to 14 min (120 atoms, 6 k-points, bands at 17 k-points) on 16 vCPUs (AMD EPYC), summing to 21 min.", "r²SCAN single point with band energies (24 atoms, 3×3×3 k-mesh, bands at 1 k-point, spin-polarised): 56 s on 4 vCPUs (AMD EPYC).", "HSE06 single point with band energies (24 atoms, 3×3×3 k-mesh, bands at 5 k-points, spin-polarised): 6.0 min on 16 vCPUs (Intel Xeon).", "HSE06 single point, unfinished (48 atoms, 4 k-points, spin-polarised, cell with vacuum): 6.0 h on 16 vCPUs (AMD EPYC).", "HSE06 single point, 2 runs (spin-polarised, cell with vacuum): 48 min (48 atoms, 4 k-points) and 52 min (72 atoms, 2 k-points) on 32 vCPUs (AMD EPYC).", "r²SCAN single point (72 atoms, 36 k-points, spin-polarised, cell with vacuum): 2.1 h on 16 vCPUs (AMD EPYC).", "Together these used 210 vCPU-hours.", "These runs were for 4 cuts of its faces together."]}}